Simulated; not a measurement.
{"fragment": "H", "formula": "H", "covered_by": "CHC*, 4 in the cell, or 4.0 a nm²", "face": "Rh(111)", "about": "Part of a network of reactions for the thermal atomic layer deposition of Rh on itself. The slab was cut from the crystal at rev-vdW-DF2's lattice (a = 3.811 Å), and is 6.6 Å thick, with its lowest 50% of atoms held. In rev-vdW-DF2's tests of this slab with Cl, CO and an adatom, a finer k-mesh than the energies' moved an energy of adsorption by up to 0.01 eV (0.6%), a wider cell (where the site was the same) by 0.04 eV (2.1%), and more held layers by 0.06 eV (3.0%), where the percentages are of those energies' mean size. The clean slab has no moment in rev-vdW-DF2, but r²SCAN+rVV10 has a magnetic state that is 3 meV an atom lower, which isn't used.", "method": "Plane-wave PAW DFT in our DFT code. rev-vdW-DF2 made the structures and vibrations, from starts that learned potentials proposed, and r²SCAN+rVV10, optB88-vdW and RPBE are single points on those structures. optB88-vdW is close kin to rev-vdW-DF2, so their agreement shows little. RPBE has no dispersion, so it binds large fragments too weakly, to the slab and to each other. A star marks what is adsorbed. Energies are electronic, with no zero-point energy unless they say so. PET-MAD ran with D3 dispersion. The slab is Rh64, with its lowest 32 atoms held, in a cell of 1.01 nm² by 22.5 Å, with a dipole correction. Its k-mesh is 2×2 shifted for structures and 3×3 shifted for energies, which are extrapolated from a Gaussian smearing of 0.2 eV. Each energy had a search for lower electronic states. rev-vdW-DF2's also tested for a magnet, and the other methods have spin only where it found one. In a bond or a structure the slab's atoms are marked (s) and the layer's (l), and z is from the slab's highest atom under the layer alone. Atoms count as bonded within 1.22 times the sum of their covalent radii plus 0.1 Å, and hollows of different stacking aren't told apart. Wavenumbers are with the slab held still, so by the reduced mass the stretch of a bond to one of its atoms is too low, by up to about half where that atom is much the lighter. The layer is held still too, so the stretch of a heavy atom's bond to one of its light atoms can be several times too low. The layer's copies are spectators, and whatever the equation names is added to them. Every structure has that same count, which stay whole on the slab but are arranged anew, and its energy is taken against the layer alone, as its own search arranged it, which needn't be the lowest way. What is added can squeeze the spectators into the rest of a small cell, which can cost more than on a wide face at this coverage. Only a metal atom that is added, bare or in a complex, may bond to spectators, and not if one of its ligands is their like. Any other bond to one counts as another species, and so as another step. Whether such a layer would form, or last at a process's temperature, isn't tested here.", "the_layer_alone_in_rev-vdW-DF2": {"copies_by_their_bonds": {"C to 2 Rh; C to 3 Rh": 2, "C to 3 Rh (×2)": 2}, "it_rebuilds_the_face": "It moves atoms of the slab by up to about 0.9 Å."}, "known_errors": ["Against 9 binding energies of H, O and small molecules on Ru, Rh and Ir, derived from measurements, the mean absolute error was 0.33 eV (29% of the mean size) in rev-vdW-DF2, 0.49 (43%) in r²SCAN+rVV10, 0.33 (29%) in optB88-vdW and 0.29 (25%) in RPBE. In rev-vdW-DF2, all of them were too strong. RPBE's error is mostly that of NH₃ and two alkanes, which it binds too weakly or not at all. In rev-vdW-DF2, 7 differences between them of over 0.2 eV (0.61 on average) were 25% off, and 100% had the right sign. So rev-vdW-DF2 missed our pass mark (0.2 eV and 25%, with differences under 50% off and 85% right in sign). Trends between faces are barely tested. No measured case had a halogen, a precursor or a large ligand, or was on Mo or a compound.", "That check is of clean faces. Among spectators only two values were checked, water's binding among O on Ru and CO's barrier to burning among O on Rh (with 0.44 of a layer, against the measured 0.5), and the mean absolute error was 0.18 eV (20% of the mean size) in rev-vdW-DF2, 0.33 (37%) in r²SCAN+rVV10, 0.18 (21%) in optB88-vdW and 0.27 (30%) in RPBE. These are too few for a pass.", "A lower arrangement may exist. A fragment that is no step's reactant has seldom had such a start.", "Of 161 random states and tops on covered faces, a search twice as long from another seed found one lower by over 0.1 eV for 29 (18%), by 1.12 eV at most, and only a higher one for 25. It found one for 1 of the 2 that had none.", "In 14 random cases with no spin in the narrower cells, VASP's r²SCAN+rVV10 gave the saddles' heights over their two ends within 0.008 eV of this program's on average (1.0% of their mean size), and 0.04 eV at worst."], "search": "The learned potential PET-MAD relaxed 56 starts, and then 32 changes to the lowest. Another learned potential relaxed the lowest again. DFT relaxed 5 of the proposed structures.", "reaction": "0.5 H2(g) → H*", "its_energy_eV": {"covered": {"rev-vdW-DF2": -0.54, "r²SCAN+rVV10": -0.63, "optB88-vdW": -0.5, "RPBE": -0.41, "range": "0.22 eV, 42% of their mean size (0.13 eV without RPBE)", "signs": "agree"}, "clean": {"rev-vdW-DF2": -0.52, "r²SCAN+rVV10": -0.64, "optB88-vdW": -0.46, "RPBE": -0.37}}, "rise_from_the_clean_face_eV": {"rev-vdW-DF2": -0.02, "r²SCAN+rVV10": 0.0, "optB88-vdW": -0.04, "RPBE": -0.04, "range": "0.04 eV, of values near zero (0.04 eV without RPBE)", "signs": "too near zero to tell"}, "in_rev-vdW-DF2": {"bonded": "H to 3 Rh", "bonded_on_the_clean_face": "H to 3 Rh", "bonds_to_the_slab_Å": {"H1–Rh(s)": [1.82, 1.85, 1.92]}, "bader_charge_e": -0.14, "work_function_eV": {"the_layer_alone": 4.66, "with_it": 4.68}, "wavenumbers_cm-1": "558 726 1158", "to_the_nearest_spectators_Å": ["H1–C(l) 3.03", "H1–C(l) 3.05", "H1–C(l) 3.20"], "structure_Å": "H1 0.00 0.00 0.28; Rh(s) -1.40 -0.79 -0.76; Rh(s) 1.32 -0.83 -0.65; Rh(s) -0.07 1.57 -0.69; C(l) 0.37 2.96 0.82; C(l) 2.77 -1.15 0.83; C(l) -2.77 -1.55 0.74"}, "notes_on_the_results": {"doubts": ["H*, with the layer, moves an atom of the slab by about 0.95 Å, so it doesn't simply lie on the face as that was cut."]}, "run_times": ["a search for a fragment's layers with the learned potential PET-MAD (97 atoms): 1,938 s on 16 vCPUs (AMD EPYC).", "anneals by molecular dynamics, and relaxations with a learned potential, and not DFT (76 atoms): 111 s on one shared H100.", "relaxations with a learned potential, and not DFT, 2 runs (76 to 77 atoms): 1 to 2 s each on one shared H100.", "rev-vdW-DF2 relaxation of a slab in our DFT code, 9 runs (76 to 77 atoms): 55 to 293 s each on 16 vCPUs (AMD EPYC, Intel Xeon).", "rev-vdW-DF2 single point on a slab in our DFT code, with a search for lower electronic states, 4 runs (76 to 77 atoms): 22 to 731 s each on 16 vCPUs (AMD EPYC, Intel Xeon).", "a search for a fragment's poses with the learned potential PET-MAD (65 atoms): 43 s on 16 vCPUs (AMD EPYC).", "a search for a fragment's poses among spectators with the learned potential PET-MAD (77 atoms): 148 s on 16 vCPUs (Intel Xeon).", "r²SCAN+rVV10 single point on a slab in our DFT code, with a search for lower electronic states, 2 runs (76 to 77 atoms): 105 to 244 s each on 16 vCPUs (AMD EPYC, Intel Xeon).", "optB88-vdW single point on a slab in our DFT code, with a search for lower electronic states, 2 runs (76 to 77 atoms): 76 to 181 s each on 16 vCPUs (Intel Xeon).", "RPBE single point on a slab in our DFT code, with a search for lower electronic states, 2 runs (76 to 77 atoms): 47 to 51 s each on 16 vCPUs (AMD EPYC).", "rev-vdW-DF2 force constants of an adsorbate by finite differences in our DFT code (77 atoms): 72 s on 16 vCPUs (AMD EPYC)."]}